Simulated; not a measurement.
{"reaction": "WOCl4(NHMe2) → WOCl4 + HNMe2", "what": "Loss of NHMe2 from tetrachloro(dimethylamine)oxotungsten as a neutral molecule, in the gas", "ligands": {"NHMe2": "dimethylamine"}, "about": "Each species is calculated as one uncharged molecule in vacuum, in its lowest form found, whatever its form in a real solid, liquid or vapour. Molecules are chosen to fill series, and some have never been made.", "series": ["Loss of L from WOCl4L as a neutral molecule, in the gas"], "method": {"program": "The DFT code, in Gaussian basis sets, with all electrons and scalar relativity (X2C).", "structures": "Shapes, conformers and spins were searched with the learned potential OrbMol-v2. The lowest few of each spin were then relaxed in PBE0-D3(BJ), which also gave the harmonic vibrations. That used x2c-TZVPPall on C and H, and the energies' basis on other atoms.", "energies": "Single points on those structures, each with a search for lower electronic states, in x2c-TZVPPall (quadruple zeta from K on) with added diffuse functions, and with no counterpoise correction. Open shells are unrestricted, and so is a singlet where that lowers it. Each species has the spin that is lowest in ωB97M-V, which is the main method. ωB97M(2) is a double hybrid.", "CCSD(T)": "On restricted Hartree–Fock orbitals, in x2c-TZVPPall, plus MP2's change on going to x2c-QZVPPall with added diffuse functions. Hf to Hg instead have cc-pwCVTZ-PP and cc-pwCVQZ-PP, with core potentials. The valence is correlated, with any shells just under it, and the rest is frozen. It isn't extrapolated to a complete basis.", "thermal_terms": "An ideal gas at 1 bar, of rigid rotors with PBE0-D3(BJ)'s unscaled harmonic vibrations. The entropy of modes under about 100 cm⁻¹ is damped by Grimme's formula. Only one conformer counts, so entropies and free energies of floppy molecules are rough. All the methods share these terms, and the spin–orbit shift.", "charges_and_bond_orders": "Intrinsic charges and spin populations come from the DFT code's own form of intrinsic atomic orbitals, and bond orders are Wiberg–Mayer indices in similar orbitals.", "spin_orbit_coupling": "Its shift is that of self-consistent two-component PBE0, in a triple-zeta basis with spin–orbit core potentials on heavy atoms. A light degenerate radical has its first-order lowering instead, and a free F, Cl or Br atom has its hydride's shift plus that lowering (an atom's from the DFT code's built-in PBE atom)."}, "check_against_measurements": "On 25 measured binding enthalpies of neutral ligands (mostly CO on transition metals, and amines and ethers on group 13), ωB97M-V is off by a mean of 13 kJ/mol (12%), and misses the marks that were set beforehand. Its changes between like molecules are 52% off, and 23 of the 27 clear ones have the right sign. The other methods' mean errors are PBE0-D3(BJ) 14% (a miss), r²SCAN-D4 17% (a miss), ωB97M(2) 27% (a miss), CCSD(T) 9.9% on 18. CCSD(T)'s leaves out 2 cases with a free Cu atom or opposed spins, withheld by a rule made after this check showed that such values can be far off.", "check_of_the_search": "Of 139 random reactions that were searched again, with 2.5 times the effort and other random starts, 0 of 263 species and 2 of 32 saddles came out over 4 kJ/mol lower. The largest fall in a barrier was 41 kJ/mol (13%). The reaction enthalpies moved by a mean of 0.1 kJ/mol (0.04%). That leaves out 1 whose repeat hadn't ended.", "products_less_reactants": {"enthalpy_at_298_K_kJ_per_mol": {"ωB97M-V": 103.9, "PBE0-D3(BJ)": 96.7, "r²SCAN-D4": 93.8, "ωB97M(2)": 111.3, "CCSD(T)": 109.6}, "agreement": "The 5 values agree on its sign. They span 17 kJ/mol, or 17% of ωB97M-V's.", "its_parts_kJ_per_mol": {"ωB97M-V electronic energy": 113.8, "spin–orbit shift": -0.5, "PBE0-D3(BJ) zero-point energy": -10.3, "heating to 298 K": 0.9}, "PBE0-D3(BJ)_entropy_at_298_K_J_per_mol_K": 173, "ωB97M-V_Gibbs_energy_at_1_bar_kJ_per_mol": {"298 K": 52, "500 K": 17, "700 K": -17}, "D3(BJ)_dispersion's_part_of_PBE0's_value_kJ_per_mol": 26.0}, "the_broken_bond_in_PBE0-D3(BJ)": {"ligand": "NHMe2", "distances_Å": {"W–N": 2.492}, "bond_order": 0.24, "relaxed_force_constant_N_per_m": 68, "ligand's_intrinsic_charge_e": 0.14, "ligand's_Bader_charge_e": 0.09, "electronic_energy_to_part_the_unrelaxed_fragments_kJ_per_mol": 133, "their_relaxation_afterwards_kJ_per_mol": {"the rest": -23, "the ligand": -4}}, "ceilings_on_the_rate": {"method": "A rough ceiling, as no path was searched: the equilibrium constant, times the rate at which the two products would rejoin if every collision of hard spheres 5 Å across did so, and at most kT/h. A barrier to rejoining, a change of spin or the need to line up makes the real rate lower, perhaps by powers of ten. It's the forward rate alone, in the high-pressure limit, so a small molecule at a reactor's pressure can be far slower, and a surface far faster. The rates aren't checked against measurements, and an error of 10 kJ/mol changes one 8-fold at 300 °C. The methods share their entropies, whose error can be tenfold too, and isn't in the spread.", "200 °C": {"log10_of_the_rate_per_s": {"ωB97M-V": 7.4, "PBE0-D3(BJ)": 8.2, "r²SCAN-D4": 8.5, "ωB97M(2)": 6.6, "CCSD(T)": 6.8}, "spread_across_methods_in_powers_of_ten": 1.9, "in_ωB97M-V": {"set_by": "the products' parting", "ΔH_kJ_per_mol": 102, "log10_of_the_prefactor_of_exp(−ΔH/RT)_per_s": 18.6}}, "300 °C": {"log10_of_the_rate_per_s": {"ωB97M-V": 9.3, "PBE0-D3(BJ)": 10.0, "r²SCAN-D4": 10.3, "ωB97M(2)": 8.7, "CCSD(T)": 8.8}, "spread_across_methods_in_powers_of_ten": 1.6, "in_ωB97M-V": {"set_by": "the products' parting", "ΔH_kJ_per_mol": 100, "log10_of_the_prefactor_of_exp(−ΔH/RT)_per_s": 18.5}}, "400 °C": {"log10_of_the_rate_per_s": {"ωB97M-V": 10.7, "PBE0-D3(BJ)": 11.3, "r²SCAN-D4": 11.5, "ωB97M(2)": 10.1, "CCSD(T)": 10.3}, "spread_across_methods_in_powers_of_ten": 1.4, "in_ωB97M-V": {"set_by": "the products' parting", "ΔH_kJ_per_mol": 99, "log10_of_the_prefactor_of_exp(−ΔH/RT)_per_s": 18.4}}}, "species": [{"species": "WOCl4(NHMe2)", "name": "tetrachloro(dimethylamine)oxotungsten", "formula": "C2H7Cl4NOW", "spin": "singlet", "starts_relaxed": {"by the learned potential": 40, "by DFT, until clearly higher": 2}, "in_PBE0-D3(BJ)": {"bonds_to_the_centre": [{"ligand": "O", "count": 1, "distances_Å": {"W–O": 1.672}, "bond_order": 1.99, "relaxed_force_constant_N_per_m": 972, "ligand's_intrinsic_charge_e": -0.4}, {"ligand": "Cl", "count": 2, "distances_Å": {"W–Cl": 2.315}, "bond_order": 0.81, "relaxed_force_constant_N_per_m": 204, "ligand's_intrinsic_charge_e": -0.33}, {"ligand": "Cl", "count": 2, "distances_Å": {"W–Cl": 2.296}, "bond_order": 0.85, "relaxed_force_constant_N_per_m": 220, "ligand's_intrinsic_charge_e": -0.31}, {"ligand": "NHMe2", "count": 1, "distances_Å": {"W–N": 2.492}, "bond_order": 0.24, "relaxed_force_constant_N_per_m": 68, "ligand's_intrinsic_charge_e": 0.14}], "angles_degrees": {"Cl–W–Cl": [88, 89, 163], "Cl–W–N": [78, 85], "Cl–W–O": [98, 99], "N–W–O": [175]}, "centre's_charge_e": {"intrinsic": 1.54, "Bader": 2.72}, "dipole_moment_D": 4.65, "highest_filled_level_eV": -8.59, "orbital_gap_eV": 4.18, "zero_point_energy_kJ_per_mol": 276.5, "entropy_at_298_K_J_per_mol_K": 482, "strongest_harmonic_infrared_bands_[cm⁻¹,km/mol]": [[362, 254], [933, 84], [1036, 57], [1067, 130], [3043, 88]], "atoms_Å": "W 0.000 0.000 0.000; O -0.680 -0.842 1.274; Cl 0.040 2.093 0.990; Cl -1.965 0.611 -1.061; Cl 0.218 -1.735 -1.489; Cl 2.215 -0.261 0.548; C 0.701 0.901 -3.226; N 0.858 1.417 -1.863; C 2.188 2.011 -1.698; H 0.903 1.684 -3.964; H -0.310 0.525 -3.367; H 1.400 0.082 -3.383; H 0.178 2.161 -1.743; H 2.276 2.454 -0.709; H 2.943 1.234 -1.799; H 2.367 2.779 -2.457"}}, {"species": "WOCl4", "name": "tetrachlorooxotungsten", "formula": "Cl4OW", "spin": "singlet", "starts_relaxed": {"by the learned potential": 16, "by DFT, until clearly higher": 3}, "in_PBE0-D3(BJ)": {"bonds_to_the_centre": [{"ligand": "O", "count": 1, "distances_Å": {"W–O": 1.662}, "bond_order": 1.98, "relaxed_force_constant_N_per_m": 1019, "ligand's_intrinsic_charge_e": -0.4}, {"ligand": "Cl", "count": 4, "distances_Å": {"W–Cl": 2.281}, "bond_order": 0.89, "relaxed_force_constant_N_per_m": 235, "ligand's_intrinsic_charge_e": -0.28}], "angles_degrees": {"Cl–W–Cl": [87, 152], "Cl–W–O": [104]}, "centre's_charge_e": {"intrinsic": 1.54, "Bader": 2.67}, "dipole_moment_D": 0.58, "highest_filled_level_eV": -8.94, "orbital_gap_eV": 4.01, "zero_point_energy_kJ_per_mol": 23.2, "entropy_at_298_K_J_per_mol_K": 383, "strongest_harmonic_infrared_bands_[cm⁻¹,km/mol]": [[154, 31], [264, 3], [391, 299], [411, 6], [1092, 89]], "atoms_Å": "W 0.000 0.000 0.000; O -0.677 -0.722 1.335; Cl -1.793 0.533 -1.306; Cl 0.365 -1.734 -1.436; Cl 2.242 -0.050 0.422; Cl 0.086 2.213 0.551"}}, {"species": "HNMe2", "name": "dimethylamine", "formula": "C2H7N", "smiles": "CNC", "spin": "singlet"}], "run_times": ["search over shapes, conformers and spins, with the learned potential OrbMol-v2, 3 runs (6 to 16 atoms): 16 to 167 s each on 4 vCPUs (AMD EPYC).", "PBE0-D3(BJ) relaxations and vibrations, in the DFT code (16 atoms): 609 s on 8 vCPUs (AMD EPYC).", "single points in four functionals, with PBE0's charges and bond orders, in the DFT code (16 atoms): 212 s on 8 vCPUs (AMD EPYC).", "PBE0-D3(BJ) relaxations and vibrations, in the DFT code, 2 runs (6 to 10 atoms): 17 to 598 s each on 4 vCPUs (AMD EPYC).", "single points in four functionals, with PBE0's charges and bond orders, in the DFT code, 2 runs (6 to 10 atoms): 28 to 90 s each on 4 vCPUs (AMD EPYC).", "PBE0 single points without and with spin–orbit coupling, in the DFT code (16 atoms): 29 s on 8 vCPUs (AMD EPYC).", "CCSD(T) in a triple-zeta basis, and MP2 in a quadruple-zeta one, in the DFT code (16 atoms): 741 s on 32 vCPUs (AMD EPYC).", "PBE0 single points without and with spin–orbit coupling, in the DFT code, 2 runs (6 to 10 atoms): 4 to 12 s each on 4 vCPUs (AMD EPYC).", "CCSD(T) in a triple-zeta basis, and MP2 in a quadruple-zeta one, in the DFT code (6 atoms): 43 s on 16 vCPUs (AMD EPYC).", "CCSD(T) in a triple-zeta basis, and MP2 in a quadruple-zeta one, in the DFT code (10 atoms): 11 s on 8 vCPUs (AMD EPYC).", "PBE0-D3(BJ) single points of the two unrelaxed fragments, in the DFT code (6 atoms): 18 s on 8 vCPUs (AMD EPYC)."]}